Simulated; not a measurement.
{"material": "Ca3TlN", "space_group": "Pm-3m (221)", "method": "Plane-wave PAW DFT in our DFT code, on a perfect, fully ordered crystal, which may really be disordered, or stable only at another pressure or temperature. The main method, r²SCAN, relaxed it at 0 K within its space group, and searched its primitive cell for a lower electronic or magnetic state. Its Fermi surface is in r²SCAN, PBEsol, LAK (the meta-GGA of Lebeda, Aschebrock and Kümmel), HSE06 and r²SCAN with spin–orbit coupling, all from that structure and any moments, with no further search. Spin–orbit coupling is left out unless it's named. The interpolated bands were cut into sheets at a row of energies, for a thermal mean at 295 K, and Chambers's formula was summed over the electrons' semiclassical orbits on them, without magnetic breakdown. Except in any section on phonons, the scattering isn't calculated. Every state is assumed to have either the same mean free path λ or the same relaxation time, whose size then cancels from the weak-field Hall coefficient.", "definitions": "The Hall tensor R is that of E = (R B) × J, and is negative for electrons. Its mean is a third of its trace. The Hall density is 1/|eR|, from that mean, and counts the carriers only for a single round pocket. ρλ is the resistivity times an equal path, and its mean is that of the mean conductivity. The Hall mobility is the size of the mean R over the mean resistivity, so in an anisotropic metal it mixes directions. It's left out where the anisotropy is extreme, or puts it above the mobility for every choice of axes. The ballistic conductance is per area of the named plane. x lies along a, y in the plane of a and b, and z at right angles to both.", "tests": "Our tests, as shares of a Hall tensor's largest component (or of 0.5e-10 m³/C, if that is more), for assumed scattering: in the main method, finer meshes and sheets moved about 4,000 metals' tensors at 0 K by a median 0.3%, about one in 100 by over 10%, and the worst by 56%. Our own sum over the triangles stands in for the orbits where the usual sheets failed, where ρλ differs over tenfold between directions, or where the tensors at 0 and 295 K lie very far apart. In PBEsol, VASP with BoltzTraP2 repeated 131 cells of up to 8 atoms within a median 2.5% for equal paths and 5% for equal times, though a tenth were over about 20% off, and the worst 73%. The finer settings moved the mean transverse magnetoresistance at 100 T nm by a median 0.3% of itself and up to 20%, where it's over 0.001%. HSE06's k-mesh is twice as coarse as the others', and neither it nor the phonons' meshes were tested.", "lab_check": "Our Hall coefficients missed their lab check, which was fixed beforehand for equal paths. In 15 nonmagnetic compounds at room temperature, two of them silicides and none an aluminide, the main method's differed from the measured ones by a median 59%, with one sign wrong, and 5 of 14 elements' signs were wrong too. For equal times the compounds' differed by 57%, with no sign wrong. With the phonons' own scattering they differed by 39%, with no sign wrong, in the 14 that gave a value. Most of the measurements are of films or were read off figures, and three doubtful ones were left out. Other studies of three of our worst misses, which we looked for only afterwards, differ from those used by up to tenfold and lie nearer to ours, so these figures may overstate our errors up to twofold.", "doubts": ["Some of these results are doubtful; see the notes after them."], "with_the_phonons'_scattering": "Its phonons weren't calculated, so its stability is unchecked too.", "Hall_coefficient_at_295_K_for_assumed_scattering_1e-10_m3_C": {"r²SCAN": {"equal_mean_free_paths": -0.337, "equal_relaxation_times": 2.82}, "PBEsol": {"equal_mean_free_paths": -0.384, "equal_relaxation_times": 3.66}, "LAK": {"equal_mean_free_paths": -0.297, "equal_relaxation_times": 2.54}, "HSE06": {"equal_mean_free_paths": -0.302, "equal_relaxation_times": 2.02}, "r²SCAN with spin–orbit coupling": {"equal_mean_free_paths": 0.251, "equal_relaxation_times": 5.04}}, "its_mean_for_equal_paths": {"sign": "The methods disagree on its sign.", "range_across_methods_1e-10_m3_C": 0.635, "as_percent_of_their_mean_size": 200.0, "equal_times_give_the_opposite_sign_in": ["r²SCAN", "PBEsol", "LAK", "HSE06"]}, "from_that_mean": {"r²SCAN with spin–orbit coupling": {"sign": "as of holes", "Hall_density_1e22_per_cm3": 24.9, "Hall_density_per_atom": 5.91, "Hall_mobility_for_each_nm_of_path_cm2_V_s": 0.114}}, "by_band_in_r²SCAN_for_equal_paths": {"about": "The bands near the Fermi level, upwards in energy, but for those with next to no part. Two that a screw axis sticks together on a face of the zone count as one.", "bands": [{"percent_of_the_conductivity": 8.8, "part_of_the_mean_Hall_coefficient_1e-10_m3_C": 0.946}, {"percent_of_the_conductivity": 43.9, "part_of_the_mean_Hall_coefficient_1e-10_m3_C": 0.948}, {"percent_of_the_conductivity": 47.3, "part_of_the_mean_Hall_coefficient_1e-10_m3_C": -2.23}]}, "magnetoresistance": {"about": "The rise of the resistivity in a field, in % and to no finer than 0.001, for equal paths. It depends only on the field times the path. A mean is over fields and currents along x, y and z. These values have no lab check.", "transverse_mean": {"r²SCAN": {"100 T nm": 1.0, "1000 T nm": 25.0}, "PBEsol": {"100 T nm": 0.9, "1000 T nm": 25.0}, "LAK": {"100 T nm": 1.1, "1000 T nm": 26.0}, "HSE06": {"100 T nm": 1.3, "1000 T nm": 27.0}, "r²SCAN with spin–orbit coupling": {"100 T nm": 0.41, "1000 T nm": 23.0}}, "longitudinal_mean": {"r²SCAN": {"100 T nm": 0.058, "1000 T nm": 1.3}, "PBEsol": {"100 T nm": 0.057, "1000 T nm": 1.3}, "LAK": {"100 T nm": 0.05, "1000 T nm": 1.0}, "HSE06": {"100 T nm": 0.069, "1000 T nm": 1.3}, "r²SCAN with spin–orbit coupling": {"100 T nm": 0.039, "1000 T nm": 1.5}}}, "Fermi_surface": {"r²SCAN": {"rho_lambda_1e-16_ohm_m2": 17.2, "mean_speed_1e5_m_s": 5.02, "ballistic_conductance_1e15_S_m2": {"(001)": 0.335, "(110)": 0.428, "(111)": 0.49}}, "PBEsol": {"rho_lambda_1e-16_ohm_m2": 17.5, "mean_speed_1e5_m_s": 4.39, "ballistic_conductance_1e15_S_m2": {"(001)": 0.334, "(110)": 0.422, "(111)": 0.48}}, "LAK": {"rho_lambda_1e-16_ohm_m2": 17.1, "mean_speed_1e5_m_s": 5.3, "ballistic_conductance_1e15_S_m2": {"(001)": 0.331, "(110)": 0.43, "(111)": 0.496}}, "HSE06": {"rho_lambda_1e-16_ohm_m2": 17.0, "mean_speed_1e5_m_s": 6.25, "ballistic_conductance_1e15_S_m2": {"(001)": 0.332, "(110)": 0.433, "(111)": 0.501}}, "r²SCAN with spin–orbit coupling": {"rho_lambda_1e-16_ohm_m2": 21.9, "mean_speed_1e5_m_s": 4.04, "ballistic_conductance_1e15_S_m2": {"(001)": 0.301, "(110)": 0.342, "(111)": 0.365}}}, "at_0_K": {"Hall_coefficient_1e-10_m3_C": {"r²SCAN": {"equal_mean_free_paths": -0.335, "equal_relaxation_times": 2.81}}, "largest_change_of_a_component_with_finer_meshes_and_sheets_in_r²SCAN": {"equal_mean_free_paths": {"1e-10_m3_C": 0.001, "percent_of_the_largest_component": 0.2}, "equal_relaxation_times": {"1e-10_m3_C": 0.019, "percent_of_the_largest_component": 0.7}}}, "copper_calculated_likewise": {"Hall_coefficient_at_295_K_1e-10_m3_C": {"with_the_phonons'_scattering": {"r²SCAN": -0.399, "PBEsol": -0.389, "RPBE": -0.477}, "equal_mean_free_paths": {"r²SCAN": -0.357, "PBEsol": -0.358, "LAK": -0.35, "HSE06": -0.375}, "equal_relaxation_times": {"r²SCAN": -0.452, "PBEsol": -0.453, "LAK": -0.444, "HSE06": -0.472}}, "transverse_magnetoresistance_at_100_T_nm_percent": {"r²SCAN": 0.027, "PBEsol": 0.027, "LAK": 0.027, "HSE06": 0.028}}, "structure_in_r²SCAN": {"conventional_cell": {"lengths_A": [4.9151, 4.9151, 4.9151], "angles_deg": [90.0, 90.0, 90.0]}, "primitive_vectors_A": [[4.9151, 0.0, 0.0], [0.0, 4.9151, 0.0], [0.0, 0.0, 4.9151]], "fractional_sites": [["Ca", 0.0, 0.5, 0.5], ["Ca", 0.5, 0.0, 0.5], ["Ca", 0.5, 0.5, 0.0], ["Tl", 0.0, 0.0, 0.0], ["N", 0.5, 0.5, 0.5]]}, "notes_on_the_results": {"doubts": ["In HSE06 the program warned of a possible lower state, with a gap or unpaired spins, though true metals can get that warning too. None was searched for.", "The mean Hall coefficient's sign depends on the scattering: r²SCAN's for equal paths is the opposite of that for equal times, and so may be wrong.", "In r²SCAN its bands' parts of the mean Hall coefficient for equal paths nearly cancel, so unequal scattering could change even its sign."]}, "run_times": ["r²SCAN relaxation of the crystal, with a search for lower electronic states, in our DFT code (5 atoms): 48 s on 32 vCPUs (Intel Xeon).", "r²SCAN Fermi sheets at 295 K, with their orbits in a magnetic field, in our DFT code (5 atoms): 52 s on 16 vCPUs (Intel Xeon).", "r²SCAN Fermi sheets at 0 K, with their orbits in a magnetic field, in our DFT code, 2 runs (5 atoms): 16 to 29 s each on 16 vCPUs (AMD EPYC, Intel Xeon).", "PBEsol Fermi sheets at 295 K, with their orbits in a magnetic field, in our DFT code (5 atoms): 28 s on 16 vCPUs (Intel Xeon).", "LAK Fermi sheets at 295 K, with their orbits in a magnetic field, in our DFT code (5 atoms): 22 s on 16 vCPUs (AMD EPYC).", "HSE06 Fermi sheets at 295 K, with their orbits in a magnetic field, in our DFT code (5 atoms): 122 s on 16 vCPUs (Intel Xeon).", "r²SCAN with spin–orbit coupling Fermi sheets at 295 K, with their orbits in a magnetic field, in our DFT code (5 atoms): 23 s on 16 vCPUs (AMD EPYC)."]}